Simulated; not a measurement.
{"material": "amorphous Si₈₈Li₁₂ oxide", "family": "silicate glasses and oxynitrides", "design": {"base": "Si", "second": "Li", "second_percent": 12, "third": null, "third_percent": 0, "fourth": null, "fourth_percent": 0, "nitrogen": 0}, "nominal_atomic_percent": {"Li": 4.26, "O": 64.54, "Si": 31.21}, "method": "One cell of this glass, which learned potentials quenched from the melt and DFT then relaxed. One cell's values scatter about the glass's. Springs kept the hot anions from pairing. So fast a quench leaves more disorder than a real glass has, and the composition may really crystallise or unmix. VASP then calculated the cells in r²SCAN+rVV10 at one k-point, without spin. A cell counts as relaxed if no force is over 0.15 eV/Å. A learned potential proposes how the ions follow a strain or a field, and directions in which it slides are pinned. That can leave one cell's modulus a fifth too high. The moduli are Voigt's averages, an upper bound. Neighbours are counted within 1.32 times the cation's usual distance to its three nearest anions, and their means are over the cations. The mean bond length averages each kind of bond's median. The formation energy is from the elements' crystals and molecules, whose runs had their own cutoff and k-meshes, with no correction. The electrons' responses are plain r²SCAN's. The spectrum is of independent electrons on a finer mesh, with the empty bands raised by HSE06's shift. Tauc's line is fitted where α is 30,000 to 200,000 per cm, and no gap is given where it ends well below the cells' lowest transitions. The index is at 633 nm, from ε∞ in a finite field, with that spectrum's dispersion.", "check_against_measurements": {"summary": "Against measurements on dense films and bulk glasses of oxides and oxynitrides, this method's mean error, and its root-mean-square error in a change, were: density 1% low and 5% (45 cases); Young's modulus 18% low and 21% (29 cases); index 1% high and 3% (34 cases); dielectric constant κ 3% low and 37% (76 cases); Tauc gap 13% low and 23% (31 cases, and 1 with no value). Over amorphous materials of all sorts, they were 1% high and 2% for 50 bond lengths, and 1% high and 13% for 53 coordination numbers. No formation energy or thermal conductivity was compared.", "properties": {"density": {"bar": "met", "least_change_taken_as_resolved": "12%"}, "Young's modulus": {"bar": "missed, with an error in a change of 21% (23% among films), against a bar of 11% and 64% for predicting no change", "least_change_taken_as_resolved": "26%"}, "refractive index": {"bar": "missed, with an error in a change of 4.1% among films, against a bar of 3.5% and 19% for predicting no change", "least_change_taken_as_resolved": "7%"}, "dielectric constant κ": {"bar": "missed, with an error in a change of 37% (45% among films), against a bar of 15% and 90% for predicting no change", "least_change_taken_as_resolved": "57%"}, "Tauc gap": {"bar": "missed, with an error in a change of 23%, against a bar of 9% and 39% for predicting no change", "least_change_taken_as_resolved": "26%"}, "mean bond length": {"bar": "missed, with an error in a change of 2.7% among films, against a bar of 2% and 22% for predicting no change", "least_change_taken_as_resolved": "4%"}, "mean coordination number": {"bar": "missed, with an error in a change of 13% (15% among films), against a bar of 10% and 69% for predicting no change", "least_change_taken_as_resolved": "17%"}}}, "atoms_in_the_cell": {"Li": 6, "O": 65, "Si": 31}, "density_g_per_cm3": 2.162, "youngs_modulus_gpa": 63.145, "mean_coordination": 3.865, "mean_bond_length_angstrom": 1.655, "formation_energy_ev_per_atom": -2.916, "bulk_modulus_gpa": 34.756, "shear_modulus_gpa": 26.372, "failures": [], "structure_from_the_learned_potential": {"cubic_cell_side_angstrom": 11.437, "positions_angstrom": {"Li": [[7.86, 4.401, 6.867], [0.279, 7.465, 3.546], [0.967, 6.766, 6.508], [10.051, 6.332, 7.1], [0.173, 10.515, 11.147], [1.172, 8.708, 1.006]], "O": [[3.105, 6.932, 4.607], [10.415, 0.505, 7.779], [9.196, 1.614, 9.716], [7.085, 3.919, 2.633], [8.81, 10.728, 2.069], [6.752, 5.938, 9.744], [5.496, 8.53, 9.323], [3.667, 10.376, 9.644], [1.459, 4.975, 5.321], [11.184, 9.909, 1.319], [9.938, 1.032, 5.261], [10.065, 8.815, 3.486], [6.627, 5.881, 5.907], [4.099, 4.846, 5.824], [10.729, 3.571, 5.715], [3.315, 0.229, 6.703], [6.115, 11.038, 10.215], [0.607, 4.994, 10.197], [9.458, 2.78, 2.491], [10.826, 5.019, 3.464], [8.952, 2.555, 7.216], [5.505, 10.56, 7.71], [7.282, 1.711, 11.426], [3.994, 3.834, 1.243], [4.395, 6.393, 10.472], [3.954, 6.531, 2.16], [9.166, 6.463, 10.5], [11.063, 3.119, 8.64], [2.033, 3.879, 8.276], [6.765, 2.131, 8.917], [11.115, 6.549, 0.754], [11.049, 7.5, 5.507], [5.984, 3.998, 7.36], [5.02, 10.722, 5.111], [8.468, 7.75, 5.329], [6.248, 11.172, 1.345], [7.378, 1.25, 3.128], [8.715, 5.477, 8.039], [6.228, 5.693, 0.907], [8.269, 3.085, 4.795], [1.433, 9.316, 10.663], [7.041, 6.474, 3.389], [2.778, 2.776, 10.521], [4.779, 6.413, 7.808], [8.753, 5.692, 1.56], [4.173, 2.35, 8.409], [9.112, 8.262, 1.101], [1.787, 8.042, 2.631], [5.687, 1.449, 6.557], [6.816, 10.002, 3.506], [4.27, 8.955, 3.252], [2.961, 7.947, 8.89], [0.176, 5.685, 7.716], [1.621, 10.056, 8.1], [9.994, 9.935, 5.928], [1.774, 1.239, 8.484], [3.01, 4.517, 3.415], [11.218, 3.908, 0.96], [0.818, 0.051, 6.128], [5.277, 3.909, 10.548], [4.713, 1.488, 0.132], [8.265, 3.966, 10.26], [1.936, 5.369, 1.04], [0.524, 2.96, 3.468], [5.901, 8.194, 5.1]], "Si": [[0.551, 4.495, 8.648], [0.275, 4.16, 4.583], [5.652, 2.474, 7.821], [7.344, 11.168, 2.525], [3.245, 5.09, 1.915], [9.491, 2.519, 5.686], [5.208, 10.126, 9.241], [10.813, 3.647, 2.474], [5.68, 5.467, 10.84], [2.357, 9.392, 9.413], [9.844, 9.468, 1.977], [8.006, 2.726, 3.209], [9.993, 1.965, 8.372], [1.875, 0.034, 7.373], [9.506, 6.786, 0.604], [4.173, 2.985, 11.326], [4.428, 7.311, 9.12], [2.973, 5.334, 4.792], [5.461, 9.472, 4.21], [9.911, 8.517, 5.084], [4.889, 0.019, 6.52], [6.069, 0.622, 0.03], [5.324, 5.357, 6.743], [7.058, 7.096, 4.892], [7.848, 2.424, 10.095], [2.654, 2.54, 8.908], [0.52, 5.216, 0.321], [7.258, 5.463, 2.133], [10.645, 11.374, 6.256], [3.237, 7.696, 3.111], [8.3, 5.465, 9.55]]}}, "structure_relaxed_by_dft": {"cubic_cell_side_angstrom": 11.445, "positions_angstrom": {"Li": [[7.868, 4.411, 6.859], [0.273, 7.486, 3.543], [0.977, 6.799, 6.521], [10.059, 6.372, 7.13], [0.178, 10.538, 11.154], [1.173, 8.727, 0.999]], "O": [[3.114, 6.935, 4.603], [10.419, 0.515, 7.781], [9.209, 1.621, 9.73], [7.082, 3.919, 2.64], [8.81, 10.732, 2.061], [6.757, 5.941, 9.757], [5.501, 8.53, 9.336], [3.668, 10.376, 9.645], [1.46, 4.983, 5.32], [11.188, 9.909, 1.313], [9.934, 1.034, 5.266], [10.071, 8.83, 3.485], [6.636, 5.883, 5.913], [4.106, 4.85, 5.828], [10.738, 3.565, 5.721], [3.321, 0.231, 6.701], [6.116, 11.04, 10.229], [0.623, 5.0, 10.2], [9.461, 2.786, 2.5], [10.819, 5.025, 3.471], [8.952, 2.566, 7.229], [5.507, 10.565, 7.718], [7.287, 1.71, 11.44], [3.993, 3.83, 1.243], [4.392, 6.392, 10.476], [3.96, 6.532, 2.159], [9.167, 6.468, 10.514], [11.072, 3.128, 8.649], [2.036, 3.881, 8.268], [6.772, 2.13, 8.933], [11.119, 6.541, 0.759], [11.062, 7.512, 5.499], [5.991, 3.998, 7.367], [5.031, 10.724, 5.117], [8.478, 7.747, 5.322], [6.245, 11.186, 1.356], [7.391, 1.246, 3.141], [8.725, 5.48, 8.051], [6.22, 5.694, 0.912], [8.272, 3.093, 4.806], [1.427, 9.32, 10.662], [7.031, 6.477, 3.389], [2.776, 2.784, 10.521], [4.786, 6.413, 7.816], [8.751, 5.69, 1.564], [4.182, 2.351, 8.42], [9.116, 8.26, 1.109], [1.792, 8.048, 2.627], [5.7, 1.448, 6.565], [6.827, 10.002, 3.51], [4.285, 8.953, 3.252], [2.965, 7.955, 8.887], [0.184, 5.696, 7.714], [1.629, 10.06, 8.092], [9.996, 9.944, 5.931], [1.779, 1.239, 8.482], [3.022, 4.518, 3.42], [11.223, 3.908, 0.958], [0.815, 0.058, 6.133], [5.279, 3.91, 10.554], [4.715, 1.489, 0.122], [8.27, 3.97, 10.277], [1.936, 5.363, 1.047], [0.531, 2.973, 3.469], [5.907, 8.198, 5.11]], "Si": [[0.556, 4.502, 8.648], [0.269, 4.168, 4.59], [5.663, 2.473, 7.83], [7.348, 11.174, 2.53], [3.249, 5.087, 1.917], [9.493, 2.523, 5.699], [5.215, 10.128, 9.249], [10.82, 3.648, 2.475], [5.68, 5.469, 10.847], [2.357, 9.398, 9.41], [9.844, 9.474, 1.974], [8.008, 2.729, 3.218], [10.0, 1.975, 8.381], [1.882, 0.036, 7.369], [9.51, 6.782, 0.611], [4.172, 2.985, 11.33], [4.43, 7.313, 9.126], [2.977, 5.335, 4.798], [5.472, 9.476, 4.216], [9.915, 8.527, 5.082], [4.899, 0.02, 6.524], [6.071, 0.621, 0.034], [5.332, 5.357, 6.751], [7.061, 7.096, 4.895], [7.855, 2.424, 10.11], [2.659, 2.543, 8.908], [0.524, 5.214, 0.317], [7.253, 5.463, 2.135], [10.648, 11.385, 6.257], [3.245, 7.699, 3.106], [8.304, 5.467, 9.563]]}}, "run_times": ["melt and quench on the learned potential PET-MAD-S 1.6 (with VASP's single points, to correct its pressure), 6 runs (99 to 102 atoms): 6,516 to 7,664 s each on 4 vCPUs (AMD EPYC, Intel Xeon).", "r²SCAN+rVV10 relaxation in VASP, 6 runs (99 to 102 atoms): 218 to 592 s each on 16 vCPUs (AMD EPYC, Intel Xeon).", "r²SCAN response to a field in VASP, 4 runs (99 atoms): 587 to 1,632 s each on 16 vCPUs (AMD EPYC, Intel Xeon).", "r²SCAN response to a field in VASP (again, by damped steps, as the Born charges had missed their sum rule), 3 runs (99 atoms): 916 to 1,562 s each on 16 vCPUs (AMD EPYC, Intel Xeon).", "r²SCAN+rVV10 force constants in VASP, 4 runs (99 atoms): 451 to 1,027 s each on 16 vCPUs (AMD EPYC, Intel Xeon).", "r²SCAN+rVV10 elastic constants in VASP, 6 runs (99 to 102 atoms): 523 to 1,128 s each on 16 vCPUs (AMD EPYC, Intel Xeon).", "HSE06 levels in VASP, 4 runs (99 atoms): 113 to 153 s each on 16 vCPUs (AMD EPYC, Intel Xeon).", "r²SCAN optical spectrum in VASP, 4 runs (99 atoms): 320 to 1,031 s each on 16 vCPUs (AMD EPYC, Intel Xeon)."]}